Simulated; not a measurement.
{"formula": "CrPd15Cu4", "space_group": "P4/mmm", "property": "relaxed structure and formation energy", "method": {"name": "r²SCAN", "program": "dft", "known_error": "On magnetic metals in our tests, it missed measured formation enthalpies by 0.08 eV per atom and volumes by 2% on average. Its competing phases and elements may have used any of our builds. Put on one zero, their energies agreed within 0.13 meV per atom in nine of ten, but about one magnetic run in fifty ended in another state."}, "notes": ["A learned potential took the relaxation's first steps, and DFT finished it. No distortion of lower symmetry was looked for, except any that an order of spins or orbitals brings, so the crystal may be unstable against one.", "The hull is built from a list of measured and predicted phases of these elements, in the same method. Most of those were relaxed by a learned potential and then loosely by DFT, which in a few left the potential's cell as it was.", "In our tests the cohesive energies of 22 transition metals missed by 0.4 eV per atom on average, and a compound carries its elements' errors in proportion.", "The states at the Fermi level are averaged over about 0.1 eV.", "A label such as Pd1 counts that element's sites, in the structure's order.", "The formation energy is relative to antiferromagnetic bcc Cr, fcc Pd (ferromagnetic in r²SCAN, unlike the real metal; the moments lower that metal by about 10 meV per Pd atom) and fcc Cu.", "Our list of phases has no other structure of this formula, so none was compared.", "r²SCAN puts the magnetic metals Cr, Fe and Co too low in energy beside many of their compounds, so one that has been made can seem unstable, most of all where that element is among its competing phases. In our tests, the formation energies of CoSb, Co₂P, Zr₂Co, HfCo₂, FeGe, FeSi and Cr₃Si lay about 0.1 to 0.2 eV per atom above measured ones, but those of Pt's alloys with Cr or Fe (CrPt₃, FePt, FePt₃ and Fe₃Pt) lay about as far below.", "r²SCAN can give a metal moments that are too large, or that the real one lacks, and can choose the wrong order."], "values": {"formation_energy_eV_per_atom": -0.081, "energy_above_hull_meV_per_atom": 4, "cohesive_energy_eV_per_atom": 4.11, "band_gap_eV": 0.0, "states_at_fermi_level_per_eV_per_atom": 1.18, "unenhanced_sommerfeld_coefficient_mJ_per_K2_per_mol_of_atoms": 2.77, "density_g_per_cm3": 11.09, "volume_Å3_per_atom": 14.25, "magnetic_order": "antiferromagnetic", "kind_of_order_is_decided_in_this_method": true, "net_moment_μB_per_formula_unit": 0.0, "dimensions_of_bonding": 3, "is_polar": false, "nearest_neighbours_Å": {"Pd–Cu": 2.71, "Pd–Pd": 2.71, "Cr–Pd": 2.72}, "neighbours": {"Cr": "12 Pd (4 at 2.72 and 8 at 2.75 Å) [cuboctahedron]", "Pd1": "4 Cr at 2.72 Å and 8 Pd at 2.75 Å [cuboctahedron]", "Pd2, Pd3, Pd4 and Pd6": "8 Pd at 2.71 to 2.72 Å and 4 Cu at 2.71 to 2.72 Å [cuboctahedron]", "Pd5": "8 Pd (6 at 2.72 and 2 at 2.75 Å), 2 Cu at 2.73 Å and 2 Cr at 2.75 Å [cuboctahedron]", "Cu1 and Cu2": "12 Pd at 2.71 to 2.73 Å [cuboctahedron]"}, "shortest_distances_of_other_pairs_Å": {"Cu–Cu": 3.81, "Cr–Cr": 3.85, "Cr–Cu": 3.89}, "lowest_mixture_of_other_formulas": [{"formula": "CrPd8", "space_group": "I4/mmm", "share_of_atoms": 0.45, "formation_energy_eV_per_atom": -0.078, "structure_is_from": "OQMD"}, {"formula": "PdCu", "space_group": "Pm-3m", "share_of_atoms": 0.4, "formation_energy_eV_per_atom": -0.124, "structure_is_from": "the Materials Project"}, {"formula": "Pd", "share_of_atoms": 0.15}], "energy_above_that_mixture_meV_per_atom": 4}, "structure": {"cell": {"a": 3.849, "c": 19.23}, "sites": [["Cr", "1a", 0, 0, 0], ["Pd", "1c", 0.5, 0.5, 0], ["Pd", "2e", 0, 0.5, 0.5], ["Pd", "2h", 0.5, 0.5, 0.2017], ["Pd", "2h", 0.5, 0.5, 0.4008], ["Pd", "4i", 0, 0.5, 0.1018], ["Pd", "4i", 0, 0.5, 0.3014], ["Cu", "2g", 0, 0, 0.2023], ["Cu", "2g", 0, 0, 0.4005]], "relaxed_in": "r²SCAN", "before_relaxation": {"source": "a calculated one from the Alexandria database", "space_group": "P4/mmm", "cell": {"a": 3.888, "c": 19.486}, "sites": [["Cr", "1a", 0, 0, 0], ["Pd", "1c", 0.5, 0.5, 0], ["Pd", "2e", 0, 0.5, 0.5], ["Pd", "2h", 0.5, 0.5, 0.2009], ["Pd", "2h", 0.5, 0.5, 0.4005], ["Pd", "4i", 0, 0.5, 0.1004], ["Pd", "4i", 0, 0.5, 0.3008], ["Cu", "2g", 0, 0, 0.2012], ["Cu", "2g", 0, 0, 0.4002]]}}, "run_times": {"relaxation_and_ground_state": ["The learned potential PET-OMat, first guess at the structure, which DFT may not use (20 atoms): 5 s on 4 vCPUs (AMD EPYC).", "r²SCAN single point (20 atoms, 36 k-points, spin-polarised): 61 s on 4 vCPUs (Intel Xeon).", "r²SCAN single point, 11 runs (spin-polarised): from 19 s (20 atoms, 162 k-points, light settings) to 87 s (40 atoms, 98 k-points, light settings) on 16 vCPUs (Intel Xeon), summing to 8.8 min.", "r²SCAN relaxation, 2 runs (spin-polarised): 34 s (20 atoms, 128 k-points, 5 steps) and 2.2 min (40 atoms, 200 k-points, 4 steps) on 16 vCPUs (Intel Xeon).", "r²SCAN single point with band energies (40 atoms, 200 k-points, bands at 62 k-points, spin-polarised): 4.3 min on 16 vCPUs (Intel Xeon).", "Together these used 4.3 vCPU-hours."]}}